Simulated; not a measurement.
{"formula": "Y2ZnInAl", "space_group": "P2_1/m", "property": "relaxed structure and formation energy", "method": {"name": "r²SCAN", "program": "dft", "known_error": "On alloys and other crystals with few anions or none in our tests, it missed measured formation enthalpies by 0.05 eV per atom and volumes by 1.5% on average. Its competing phases and elements may have used any of our builds. Put on one zero, their energies agreed within 0.13 meV per atom in nine of ten, but about one magnetic run in fifty ended in another state."}, "notes": ["A learned potential took the relaxation's first steps, and DFT finished it. No distortion of lower symmetry was looked for, except any that an order of spins or orbitals brings, so the crystal may be unstable against one.", "The hull is built from a list of measured and predicted phases of these elements, in the same method. Most of those were relaxed by a learned potential and then loosely by DFT, which in a few left the potential's cell as it was.", "In our tests the cohesive energies of 22 transition metals missed by 0.4 eV per atom on average, and a compound carries its elements' errors in proportion.", "The states at the Fermi level are averaged over about 0.1 eV.", "A label such as Y1 counts that element's sites, in the structure's order.", "Our list of phases has no other structure of this formula, so none was compared."], "caution": "Some of these results are doubtful; see the notes after them.", "values": {"formation_energy_eV_per_atom": -0.477, "energy_above_hull_meV_per_atom": 92, "cohesive_energy_eV_per_atom": 3.62, "band_gap_eV": 0.0, "states_at_fermi_level_per_eV_per_atom": 0.53, "unenhanced_sommerfeld_coefficient_mJ_per_K2_per_mol_of_atoms": 1.26, "density_g_per_cm3": 5.43, "volume_Å3_per_atom": 23.54, "magnetic_order": "ferromagnetic", "kind_of_order_is_decided_in_this_method": false, "net_moment_μB_per_formula_unit": 0.58, "dimensions_of_bonding": 3, "is_polar": false, "nearest_neighbours_Å": {"Zn–Al": 2.54, "In–Al": 2.79, "Y–Zn": 2.87}, "neighbours": {"Y1": "3 Zn (1 at 2.87 and 2 at 3.04 Å), 3 In (2 at 3.16 and 1 at 3.29 Å), 3 Al (1 at 3.23 and 2 at 3.33 Å) and 2 Y at 3.62 Å", "Y2": "3 Zn (2 at 3.09 and 1 at 3.15 Å), 3 In (2 at 3.16 and 1 at 3.44 Å), 3 Al (2 at 3.31 and 1 at 3.54 Å) and 3 Y (2 at 3.80 and 1 at 3.83 Å)", "Zn": "1 Al at 2.54 Å, 2 Zn at 2.59 Å and 6 Y at 2.87 to 3.15 Å", "In": "3 Al (2 at 2.79 and 1 at 2.96 Å) and 6 Y (4 at 3.16, 1 at 3.29 and 1 at 3.44 Å)", "Al": "1 Zn at 2.54 Å, 3 In (2 at 2.79 and 1 at 2.96 Å) and 6 Y at 3.23 to 3.54 Å"}, "shortest_distances_of_other_pairs_Å": {"Al–Al": 3.61}, "lowest_mixture_of_other_formulas": [{"formula": "YZnIn", "space_group": "P6_3mc", "share_of_atoms": 0.3, "formation_energy_eV_per_atom": -0.593, "structure_is_by_analogy": true}, {"formula": "YAl2", "space_group": "Fd-3m", "share_of_atoms": 0.25, "formation_energy_eV_per_atom": -0.581, "structure_is_from": "the Materials Project"}, {"formula": "Y3In2", "space_group": "I4/mcm", "share_of_atoms": 0.25, "formation_energy_eV_per_atom": -0.592, "structure_is_by_analogy": true}, {"formula": "Y2Zn3Al", "space_group": "Cm", "share_of_atoms": 0.2, "formation_energy_eV_per_atom": -0.487, "structure_is_by_analogy": true}], "energy_above_that_mixture_meV_per_atom": 92}, "structure": {"cell": {"a": 7.509, "b": 4.396, "c": 7.55, "beta": 109.17}, "sites": [["Y", "2e", 0.0542, 0.25, 0.2012], ["Y", "2e", 0.6306, 0.25, 0.3779], ["Zn", "2e", 0.0696, 0.25, 0.586], ["In", "2e", 0.6603, 0.25, 0.8429], ["Al", "2e", 0.2986, 0.25, 0.9199]], "relaxed_in": "r²SCAN", "before_relaxation": {"source": "a calculated one from the Alexandria database", "space_group": "P2_1/m", "cell": {"a": 7.445, "b": 4.471, "c": 7.503, "beta": 107.92}, "sites": [["Y", "2e", 0.0503, 0.25, 0.1992], ["Y", "2e", 0.6256, 0.25, 0.3731], ["Zn", "2e", 0.0722, 0.25, 0.5874], ["In", "2e", 0.6625, 0.25, 0.84], ["Al", "2e", 0.2988, 0.25, 0.9225]]}}, "notes_on_the_results": {"notes": ["The formation energy is relative to hcp Y (ferromagnetic in r²SCAN, unlike the real metal; the moments lower that metal by about 40 meV per Y atom), hcp Zn, tetragonal In and fcc Al.", "The magnetic order is undecided, since a rougher run with opposed spins, which are slight within the atomic spheres, ended near or below parallel spins and wasn't followed up. DFT often gives a metal weak moments that the real one lacks, so this one's may not be real."]}, "run_times": {"relaxation_and_ground_state": ["The learned potential PET-MAD, first guess at the structure, which DFT may not use (10 atoms): 13 s on 4 vCPUs (AMD EPYC).", "r²SCAN single point, 2 runs (10 atoms): 20 s (128 k-points, light settings) and 27 s (45 k-points, spin-polarised) on 4 vCPUs (Intel Xeon).", "r²SCAN single point, 9 runs: from 6 s to 21 s (both of those: 10 atoms, 128 k-points, spin-polarised, light settings) on 16 vCPUs, summing to 1.9 min.", "r²SCAN relaxation, 2 runs (10 atoms, 168 k-points): 9 s (6 steps) and 44 s (spin-polarised, 5 steps) on 16 vCPUs.", "r²SCAN single point with band energies (10 atoms, 384 k-points, bands at 274 k-points, spin-polarised): 34 s on 16 vCPUs (AMD EPYC).", "Together these used 57 vCPU-minutes."]}}